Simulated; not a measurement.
{"conductor": "Cu (fcc)", "boundary": "Σ3 (112)[1-10] symmetric tilt boundary", "disorientation_deg": 60.0, "guest": "W", "series": ["The resistance that guests add to the Σ3 (112)[1-10] symmetric tilt boundary of Cu (fcc)", "The resistance that W adds to conductors' grain boundaries"], "method": "Landauer transmission at zero bias between two semi-infinite perfect crystals, from plane-wave PAW DFT in our DFT code, in r²SCAN, PBEsol and LAK (the meta-GGA of Lebeda, Aschebrock and Kümmel), all on one structure. The junction's potential comes from a slab of 79 atoms, with about 15 Å or more of each crystal, k-points that span 38 Å or more, a Gaussian smearing of 0.1 eV and no search for lower electronic states. Each crystal's potential comes from a bulk run of its own. The plane waves fade out smoothly around 450 eV in r²SCAN, 360 eV in PBEsol and 570 eV in LAK. The conductance per area, G, is averaged over the electrons' energies at 300 K, with the atoms at rest, and is summed over 1,447 inequivalent k-points in r²SCAN, which the program refined. With G₁ and G₂ the perfect crystals' ballistic conductances, the specific resistance is 1/G − (1/G₁ + 1/G₂)/2, a formula that takes the arriving electrons' directions to be randomised. 1 fΩ m² is 10⁻¹⁵ Ω m². Those sizes and methods are of the cell with 6.39 guests per nm². The clean boundary has the same cutoffs, in its own repeat.", "structure_found_by": "The clean boundary is flat, ordered and at 0 K. 1,000 trials on interatomic potentials, ranked by the learned potential PET-MAD, proposed its forms. r²SCAN relaxed the best in a periodic bicrystal, whose boundaries are about 21 Å apart, and this is the lowest that ended soundly, or the simplest that ties with it. It was then set between two perfect crystals at r²SCAN's lattice, which were held at the offset of that bicrystal's grains, and r²SCAN relaxed the 27 Å between them again, in a slab with about 7 Å or more of each. At 1.6 guests per nm², a learned potential proposed the guest's sites, r²SCAN relaxed 7 of them, and the lowest sound one was taken. Each denser cell starts from that site in a smaller repeat, with no new search, so it needn't be the lowest form at its coverage, and whether it would form wasn't calculated. Every cell was relaxed as a bicrystal with guests at one of its two boundaries, whose grains could part and slide, and then between perfect crystals as the clean one was. The guests are an ordered array, and not a random one. The dilute guest had no moment over 0.1 μB, so no cell has spin.", "tests": "On 15 ordered grain boundaries in 11 conductors, 25 Å of each crystal in the slab changed the resistance by at most 0.5%. Relaxing a region about 10 Å thicker around each of those boundaries changed its resistance by at most 2%. As a second code, SIESTA with TBtrans repeated 200 of our smaller ordered boundaries in PBEsol, on the same structures and by the same formula. Of those, 95 had a guest, and 183 were drawn at random. It gave no result on 2 more. Our DFT code's whole resistance differed from SIESTA's by a median 1.3%, and by at most 20%. In seven null tests, in which the guest was the host's own atom in a shaken supercell, the resistance came within 1.5% of the clean boundary's, and our margin for a real change is twice that. Without the refined run, what the guests add in the main method moved by a median 0.2% of the clean boundary's resistance, and by at most 3%, in 51 cells of 19 cases. A null test at copper's coherent twin was then 3.6% off, so without that run the margin is 7% at a boundary that reflects under a tenth.", "lab_check": "We found no usable measurement of what a known amount of an impurity adds to a boundary's resistance. On elemental metals' clean boundaries this method missed its lab check, as in earlier studies, since real polycrystals resisted up to several times as much.", "the_dilute_site": {"about": "In r²SCAN, PBEsol and RPBE, on r²SCAN's structures, scaled to each method's lattice, at a fixed length and at 0 K. A negative energy favours the boundary over the guest's lowest site in the bulk. In 20 tests, twice the area moved such an energy by about 0.04 eV on average (3 to 6% of the mean size), and by 0.2 eV at most. The lab check above isn't of these energies.", "sort": "in place of Cu", "distance_from_the_boundary's_plane_A": 1.55, "segregation_energy_eV": {"r²SCAN": -0.21, "PBEsol": -0.22, "RPBE": -0.15}}, "by_coverage": [{"guests_per_nm2": 1.6, "guests'_spacing_along_their_rows_and_between_those_A": [8.0, 7.8], "doubts": ["Some of these results are doubtful; see the notes after them."], "results": {"r²SCAN": {"specific_resistance_fOhm_m2": 0.684, "conductance_per_fOhm_m2": 0.6357, "perfect_crystal's_ballistic_conductance_per_fOhm_m2": 1.12, "percent_of_channels_reflected": 43.5, "program's_estimate_of_the_k_sum's_error_in_the_conductance_percent": 0.6}, "PBEsol": {"specific_resistance_fOhm_m2": 0.681, "conductance_per_fOhm_m2": 0.6374, "perfect_crystal's_ballistic_conductance_per_fOhm_m2": 1.13, "percent_of_channels_reflected": 43.4, "program's_estimate_of_the_k_sum's_error_in_the_conductance_percent": 0.7}, "LAK": {"specific_resistance_fOhm_m2": 0.688, "conductance_per_fOhm_m2": 0.6333, "perfect_crystal's_ballistic_conductance_per_fOhm_m2": 1.12, "percent_of_channels_reflected": 43.6, "program's_estimate_of_the_k_sum's_error_in_the_conductance_percent": 0.7}}, "clean_boundary's_specific_resistance_fOhm_m2": {"r²SCAN": 0.105, "PBEsol": 0.104, "LAK": 0.109}, "added_resistance_fOhm_m2": {"r²SCAN": 0.579, "PBEsol": 0.577, "LAK": 0.579}, "added_as_percent_of_the_clean": {"r²SCAN": 551, "PBEsol": 555, "LAK": 531}, "agreement": "All 3 methods with a value have it raise the resistance, by 531% to 555%.", "in_r²SCAN": {"guest's_neighbours_within_1.25_times_its_shortest_bonds_A": {"Cu": [2.55, 2.55, 2.56, 2.56, 2.61, 2.61, 2.64, 2.64, 2.66, 2.66, 2.66, 2.74, 2.74]}, "widening_over_the_clean_boundary_A": 0.03, "grains'_slide_from_the_start_A": 0.01, "largest_change_in_a_distance_under_3.5_A_from_the_start_A": 0.03, "guest's_Bader_charge_e": 0.58}, "notes_on_the_results": {"doubts": ["In r²SCAN and PBEsol and LAK this cell or the clean one lacks the second, refined self-consistent run, so their difference is less sure."]}}, {"guests_per_nm2": 3.19, "guests'_spacing_along_their_rows_and_between_those_A": [5.1, 6.2], "doubts": ["Some of these results are doubtful; see the notes after them."], "results": {"r²SCAN": {"specific_resistance_fOhm_m2": 1.13, "conductance_per_fOhm_m2": 0.4965, "perfect_crystal's_ballistic_conductance_per_fOhm_m2": 1.13, "percent_of_channels_reflected": 56.0, "program's_estimate_of_the_k_sum's_error_in_the_conductance_percent": 0.8}, "PBEsol": {"specific_resistance_fOhm_m2": 1.12, "conductance_per_fOhm_m2": 0.4981, "perfect_crystal's_ballistic_conductance_per_fOhm_m2": 1.13, "percent_of_channels_reflected": 55.9, "program's_estimate_of_the_k_sum's_error_in_the_conductance_percent": 0.8}, "LAK": {"specific_resistance_fOhm_m2": 1.13, "conductance_per_fOhm_m2": 0.4946, "perfect_crystal's_ballistic_conductance_per_fOhm_m2": 1.13, "percent_of_channels_reflected": 56.1, "program's_estimate_of_the_k_sum's_error_in_the_conductance_percent": 0.8}}, "clean_boundary's_specific_resistance_fOhm_m2": {"r²SCAN": 0.105, "PBEsol": 0.104, "LAK": 0.109}, "added_resistance_fOhm_m2": {"r²SCAN": 1.02, "PBEsol": 1.02, "LAK": 1.02}, "added_as_percent_of_the_clean": {"r²SCAN": 974, "PBEsol": 979, "LAK": 939}, "agreement": "All 3 methods with a value have it raise the resistance, by 939% to 979%.", "in_r²SCAN": {"guest's_neighbours_within_1.25_times_its_shortest_bonds_A": {"Cu": [2.53, 2.53, 2.55, 2.55, 2.62, 2.62, 2.62, 2.62, 2.63, 2.67, 2.67, 2.78, 2.78]}, "widening_over_the_clean_boundary_A": 0.09, "grains'_slide_from_the_start_A": 0.21, "largest_change_in_a_distance_under_3.5_A_from_the_start_A": 0.26, "guest's_Bader_charge_e": 0.56}, "notes_on_the_results": {"doubts": ["In r²SCAN and PBEsol and LAK this cell or the clean one lacks the second, refined self-consistent run, so their difference is less sure."]}}, {"guests_per_nm2": 6.39, "guests'_spacing_along_their_rows_and_between_those_A": [2.5, 6.2], "doubts": ["Some of these results are doubtful; see the notes after them."], "results": {"r²SCAN": {"specific_resistance_fOhm_m2": 0.992, "conductance_per_fOhm_m2": 0.5321, "perfect_crystal's_ballistic_conductance_per_fOhm_m2": 1.13, "percent_of_channels_reflected": 52.8, "program's_estimate_of_the_k_sum's_error_in_the_conductance_percent": 0.6}, "PBEsol": {"specific_resistance_fOhm_m2": 0.981, "conductance_per_fOhm_m2": 0.5358, "perfect_crystal's_ballistic_conductance_per_fOhm_m2": 1.13, "percent_of_channels_reflected": 52.6, "program's_estimate_of_the_k_sum's_error_in_the_conductance_percent": 0.7}, "LAK": {"specific_resistance_fOhm_m2": 1.0, "conductance_per_fOhm_m2": 0.529, "perfect_crystal's_ballistic_conductance_per_fOhm_m2": 1.13, "percent_of_channels_reflected": 53.0, "program's_estimate_of_the_k_sum's_error_in_the_conductance_percent": 0.7}}, "clean_boundary's_specific_resistance_fOhm_m2": {"r²SCAN": 0.105, "PBEsol": 0.104, "LAK": 0.109}, "added_resistance_fOhm_m2": {"r²SCAN": 0.887, "PBEsol": 0.877, "LAK": 0.893}, "added_as_percent_of_the_clean": {"r²SCAN": 845, "PBEsol": 843, "LAK": 818}, "agreement": "All 3 methods with a value have it raise the resistance, by 818% to 845%.", "in_r²SCAN": {"guest's_neighbours_within_1.25_times_its_shortest_bonds_A": {"W": [2.53, 2.53], "Cu": [2.6, 2.6, 2.64, 2.64, 2.65, 2.65, 2.65, 2.72, 2.72, 2.8, 2.8]}, "widening_over_the_clean_boundary_A": 0.17, "grains'_slide_from_the_start_A": 0.26, "largest_change_in_a_distance_under_3.5_A_from_the_start_A": 0.25, "guest's_Bader_charge_e": 0.44}, "notes_on_the_results": {"doubts": ["In r²SCAN and PBEsol and LAK this cell or the clean one lacks the second, refined self-consistent run, so their difference is less sure."]}}], "the_boundary": {"about": "In r²SCAN, for the clean boundary in the periodic bicrystal. A bond joins atoms within 3.05 Å. An atom is disturbed if its neighbours lie, as a root mean square, over a tenth of the shortest bond from their places in either grain.", "lattice_constants_A": [3.576, 3.576, 3.576], "energy_J_m2": 0.663, "excess_volume_A3_per_A2": 0.1, "repeat's_area_A2": 15.7, "the_boundary's_plane_is": "no mirror or glide plane", "disturbed_atoms_per_nm2": 57.5, "net_bonds_missing_per_nm2": 6.4, "shortest_distances_A": {"bicrystal": {"Cu–Cu": 2.41}, "bulk": {"Cu–Cu": 2.53}}}, "structure_at_6.39_guests_per_nm2": {"guest's_place_among_the_atoms_between_counted_from_0": 16, "repeat_in_the_plane_A": [[2.5284, 0.0, 0.0], [0.0, 6.1932, 0.0]], "lower_crystal": {"fills_the_heights_below_A": 7.463, "vectors_A": [[-2.5284, 0.0, 0.0], [0.0, -6.1932, 0.0], [1.2642, -2.0644, 0.7299]], "atoms_A": [["Cu", -0.001, 2.533, 10.747]]}, "atoms_between_A": [["Cu", -0.001, 4.599, 7.828], ["Cu", 1.263, 2.536, 8.558], ["Cu", -0.001, 0.472, 9.286], ["Cu", 1.263, 4.6, 10.018], ["Cu", -0.001, 2.536, 10.745], ["Cu", 1.263, 0.472, 11.475], ["Cu", -0.001, 4.601, 12.206], ["Cu", 1.263, 2.536, 12.935], ["Cu", -0.002, 0.473, 13.664], ["Cu", 1.263, 4.599, 14.391], ["Cu", -0.002, 2.538, 15.131], ["Cu", 1.262, 0.479, 15.856], ["Cu", -0.002, 4.608, 16.564], ["Cu", 1.262, 2.537, 17.346], ["Cu", -0.002, 0.464, 18.049], ["Cu", 1.262, 4.586, 18.744], ["W", -0.002, 2.486, 19.758], ["Cu", 1.262, 0.268, 20.274], ["Cu", 1.262, 4.239, 21.27], ["Cu", 1.262, 1.98, 22.209], ["Cu", -0.002, 6.083, 22.379], ["Cu", -0.002, 3.779, 23.419], ["Cu", 1.262, 5.685, 24.4], ["Cu", -0.002, 1.588, 24.568], ["Cu", 1.262, 3.507, 25.6], ["Cu", -0.002, 5.529, 26.459], ["Cu", 1.262, 1.405, 26.912], ["Cu", -0.002, 3.42, 27.786], ["Cu", 1.263, 5.49, 28.565], ["Cu", -0.002, 1.358, 29.178], ["Cu", 1.263, 3.408, 29.971], ["Cu", -0.002, 5.479, 30.716], ["Cu", 1.263, 1.348, 31.399], ["Cu", -0.002, 3.407, 32.154], ["Cu", 1.263, 5.475, 32.889], ["Cu", -0.002, 1.343, 33.601], ["Cu", 1.263, 3.403, 34.34]], "upper_crystal": {"fills_the_heights_above_A": 34.703, "vectors_A": [[2.5284, 0.0, 0.0], [0.0, 6.1932, 0.0], [-1.2642, 2.0644, 0.7299]], "atoms_A": [["Cu", -0.002, 3.403, 32.149]]}}, "run_times": ["r²SCAN relaxation between two leads, in our DFT code (57 atoms): 13 s on one H200.", "r²SCAN relaxation of a bicrystal and its third vector, in our DFT code, 4 runs (116 to 232 atoms): 184 to 1,451 s each on 32 vCPUs (AMD EPYC, Intel Xeon).", "r²SCAN relaxation between two leads, in our DFT code, 3 runs (57 to 228 atoms): 107 to 410 s each on 32 vCPUs (AMD EPYC).", "r²SCAN transmission in our DFT code, 3 runs (79 to 316 atoms): 60 to 173 s each on one H100.", "PBEsol transmission in our DFT code, 4 runs (79 to 316 atoms): 60 to 161 s each on one H100.", "LAK transmission in our DFT code, 3 runs (79 to 316 atoms): 67 to 210 s each on one H100.", "r²SCAN transmission in our DFT code (79 atoms): 612 s on 32 vCPUs (AMD EPYC 9755).", "LAK transmission in our DFT code (79 atoms): 373 s on 32 vCPUs (AMD EPYC).", "r²SCAN relaxation of a bicrystal and its third vector, in our DFT code, 2 runs (58 atoms): 71 to 153 s each on 16 vCPUs (AMD EPYC)."]}